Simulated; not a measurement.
{"formula": "C4H12ORe", "space_group": "C2/c", "property": "effective masses", "method": {"name": "r²SCAN+rVV10 without spin–orbit coupling or phonons, as the bare bands' conductivity masses, averaged over each edge's carriers at 300 K", "program": "The DFT code and BoltzTraP2 26.3.1"}, "notes": ["A carrier's mass is the harmonic mean over directions.", "The distance to the next band is the least at one k-point, among the states within 0.1 eV of the edge.", "Spin–orbit coupling on its heavy atoms can change the masses markedly.", "The moments are held in their order, which a real crystal may have lost at 300 K. Another order, even of nearly the same energy, can halve or double a heavy mass.", "Values are capped at 50 mₑ. A heavier mass is only rough, and the interpolation's noise can make it far too light.", "The remaining notes are on the crystal's structure and ground state.", "Without a U, the gap in r²SCAN+rVV10 of a compound with moments on an open d shell can be several times too narrow.", "The magnetic orders were compared without spin–orbit coupling, which is strong on Re, and can change which is lowest.", "r²SCAN+rVV10 can choose the wrong magnetic order, or give one to a crystal that really has none."], "caution": "Some of these results are doubtful; see the notes after them.", "structure": {"cell": {"a": 10.712, "b": 5.43, "c": 10.634, "beta": 90.44}, "sites": [["Re", "4e", 0, 0.1058, 0.25], ["H", "8f", 0.0442, 0.2237, 0.4942], ["H", "8f", 0.1007, 0.4573, 0.3929], ["H", "8f", 0.1387, 0.4555, 0.1462], ["H", "8f", 0.1613, 0.1769, 0.0625], ["H", "8f", 0.188, 0.1825, 0.4127], ["H", "8f", 0.242, 0.2273, 0.2078], ["C", "8f", 0.0937, 0.2583, 0.4065], ["C", "8f", 0.1547, 0.2576, 0.1564], ["O", "4e", 0, 0.7937, 0.25]], "relaxed_in": "r²SCAN+rVV10", "starting_structure": "a measured one from the Crystallography Open Database"}, "values": {"electron_mass_mₑ": "over 50", "electron_masses_by_direction_mₑ": {"at 5° from the normal to the ab plane": 40, "along b": "over 50", "at 5° from a": "over 50"}, "electron_density_of_states_mass_mₑ": 18, "effective_density_of_conduction_states_at_300_K_per_cm3": 1.9e+21, "distance_to_the_next_conduction_band_of_its_spin_eV": 0.0, "hole_mass_mₑ": 24, "hole_masses_by_direction_mₑ": {"at 8° from the normal to the ab plane": 13, "along b": 33, "at 8° from a": "over 50"}, "hole_density_of_states_mass_mₑ": 14, "effective_density_of_valence_states_at_300_K_per_cm3": 1.3e+21, "distance_to_the_next_valence_band_of_its_spin_eV": 0.0}, "ground_state": {"method": "r²SCAN+rVV10", "program": "dft", "energy_above_hull_meV_per_atom": 215, "magnetic_order": "antiferromagnetic"}, "notes_on_the_results": {"notes": ["Electrons: 40.4 mₑ at 5° from the normal to the ab plane, 53 along b and 66 at 5° from a, with a harmonic mean of 51. Their density-of-states mass, with all bands and valleys, is 17.8 mₑ. At the edge's own wavevector, the next band of its spin lies 0.01 eV higher. Among the states within 0.1 eV of the edge, that vertical distance falls to zero.", "Holes: 13.3 mₑ at 8° from the normal to the ab plane, 33.4 along b and 53 at 8° from a, with a harmonic mean of 24.2. Their density-of-states mass, with all bands and valleys, is 13.9 mₑ. At the edge's own wavevector, the next band of its spin lies 0.02 eV lower. Among the states within 0.1 eV of the edge, that vertical distance falls to zero.", "The magnetic cell is twice as large as the crystal's primitive cell. That folds the bands, so the next band can be the same one, brought from another wavevector.", "The remaining notes are on the crystal's structure and ground state.", "Its volume ends 6% smaller than in the measured structure from which it began. The calculation leaves out thermal and zero-point expansion."], "on_the_method": {"known_error": "We have no test on magnets or on crystals of molecules or on bands as narrow as its electrons' and holes', whose masses depend strongly on the functional, and whose real carriers often hop as small polarons."}}, "run_times": {"this_property": ["r²SCAN+rVV10 single point with band energies, 5 runs (72 atoms, 64 k-points, spin-polarised): from 21 s (bands at 5 k-points) to 2.4 min (bands at 320 k-points) on 16 vCPUs (AMD EPYC), summing to 6.4 min.", "BoltzTraP2, band interpolation and Boltzmann transport (72 atoms, 8 bands, 123 irreducible k-points): 6 s on 4 vCPUs (AMD EPYC).", "Together these used 1.7 vCPU-hours."]}}